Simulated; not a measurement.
{"formula": "La3RuBr3", "space_group": "I4_132", "property": "Mössbauer parameters", "of": {"nucleus": "99Ru"}, "method": {"name": "r²SCAN+rVV10", "program": "dft", "known_error": "In our tests its isomer shifts missed 11 measured ones by 0.06 mm/s on average, of a range of 1.9."}, "notes": ["The parameters are for atoms at rest. Velocities are for the γ ray of 89.4 keV. The coupling is eQVzz, for the excited level's tabulated quadrupole moment Q of +231 mb (Stone, IAEA, INDC(NDS)-0833, 2021).", "The isomer shift is against Ru metal, from the density at the nucleus by a straight line that is fitted to the measured shifts of 11 sites. Four of those are complex ions, which we calculated in salts of our own choice. We haven't compared this nucleus's calculated couplings with measured ones.", "The remaining notes are on the crystal's structure and ground state.", "A real form can lie above another if it is made at high pressure or temperature. DFT can also misrank two forms, as r²SCAN puts rutile above anatase, and hcp Co above bcc."], "structure": {"cell": {"a": 12.059}, "sites": [["La", "24g", 0.125, 0.1104, 0.3604], ["Ru", "8a", 0.125, 0.125, 0.125], ["Br", "24h", 0.125, 0.3845, 0.8655]], "relaxed_in": "r²SCAN+rVV10", "starting_structure": "a measured one from the Crystallography Open Database"}, "values": {"sites": {"Ru": {"isomer_shift_mm_per_s": 0.59, "quadrupole_coupling_mm_per_s": -0.54, "Vzz_1e21_V_per_m2": -6.99, "asymmetry": 0, "Vzz_axis": "along ⟨111⟩"}}}, "ground_state": {"method": "r²SCAN+rVV10", "program": "dft", "energy_above_hull_meV_per_atom": 11, "magnetic_order": "none"}, "notes_on_the_results": {"notes": ["By Löwdin's projections, Ru's d orbitals hold 7.52 electrons, and dxy + dx²−y² − (dxz + dyz)/2 − dz² is −0.04, with z along the axis of Vzz. These counts move charge from anions to cations, so they compare only between sites with like neighbours, and to about 0.03 electron. A positive imbalance makes Vzz more positive, but uneven p orbitals, which aren't counted, often outweigh it.", "The remaining notes are on the crystal's structure and ground state.", "The crystal lies 11 meV per atom above another structure of this formula, one built by analogy with a form of Pr₃RuBr₃, in space group P2_1/m."]}, "run_times": {"this_property": ["r²SCAN+rVV10 single point with electric field gradients, 2 runs (28 atoms): 23 s (5×5×5 k-mesh) and 23 s (4×4×4 k-mesh) on 16 vCPUs (AMD EPYC).", "r²SCAN+rVV10 single point (28 atoms, 5×5×5 k-mesh): 49 s on 16 vCPUs (AMD EPYC).", "Together these used 25 vCPU-minutes."]}}